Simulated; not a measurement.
{"formula": "BaSnF6", "space_group": "R-3", "property": "Seebeck coefficient against doping and temperature", "of": {"carriers": "electrons"}, "method": {"name": "Boltzmann equation at a constant relaxation time, on HSE06's bands with spin–orbit coupling, as our own script fitted them to its levels and r²SCAN's", "program": "The DFT code and BoltzTraP2 26.3.1"}, "notes": ["BoltzTraP2 interpolated the bands from 202 k-points that symmetry leaves distinct, and misses further points near the edges by about 2 meV.", "Each mass is that of one parabolic band with as many electrons and the same conductivity or Seebeck coefficient.", "The values without an axis are for grains of all orientations side by side.", "While one sign of carrier conducts, the coefficient depends on how the relaxation time changes with energy, and not on its length. The second set of values has scattering in proportion to the density of states, which in doped crystals missed measurements by more, nearly always falling short, and sometimes had the wrong sign.", "The highest power factor is sought among the dopings of 10¹⁷ to 10²¹ per cm³ that give the coefficient the carriers' own sign, and leave the Fermi level within 0.5 eV of the gap.", "Doping only moves the Fermi level in the static crystal's bands, which is crude at 10²¹ per cm³. Phonon drag and polarons are left out, and whether the crystal can be so doped or so heated isn't calculated.", "The remaining notes are on the crystal's structure and ground state.", "The gap of a halide in r²SCAN is typically 25 to 35% too narrow, by our tests."], "caution": "Some of these results are doubtful; see the notes after them.", "structure": {"cell": {"a": 7.407, "c": 7.383}, "sites": [["Ba", "3a", 0, 0, 0], ["Sn", "3b", 0, 0, 0.5], ["F", "18f", 0.0669, 0.2346, 0.6657]], "relaxed_in": "r²SCAN", "starting_structure": "a calculated one from the Materials Project"}, "values": {"net_doping_per_cm3": [1e+18, 1e+19, 1e+20, 1e+21], "seebeck_coefficient_microvolt_per_K": {"300 K": [-431, -238, -83, null], "600 K": [-522, -326, -146, -39], "900 K": [-576, -378, -191, -57]}, "seebeck_coefficient_with_scattering_by_density_of_states_microvolt_per_K": {"300 K": [-381, -193, -54, null], "600 K": [-471, -276, -104, -9], "900 K": [-522, -326, -142, -16]}, "seebeck_coefficient_by_axis_microvolt_per_K": {"a": {"300 K": [-431, -238, -83, null], "600 K": [-522, -325, -146, -38], "900 K": [-575, -378, -190, -56]}, "c": {"300 K": [-431, -238, -84, null], "600 K": [-522, -326, -146, -40], "900 K": [-576, -379, -192, -59]}}, "conductivity_over_relaxation_time_1e18_per_ohm_m_s": {"300 K": [0.045, 0.44, 4.2, null], "600 K": [0.043, 0.43, 4.1, 32], "900 K": [0.041, 0.41, 4.0, 31]}, "conductivity_over_relaxation_time_by_axis_1e18_per_ohm_m_s": {"a": {"300 K": [0.044, 0.44, 4.2, null], "600 K": [0.042, 0.42, 4.1, 31], "900 K": [0.04, 0.4, 3.9, 30]}, "c": {"300 K": [0.045, 0.45, 4.3, null], "600 K": [0.044, 0.43, 4.2, 33], "900 K": [0.042, 0.42, 4.1, 32]}}, "fermi_level_above_the_conduction_band_bottom_eV": {"300 K": [-0.06, 0.0, 0.12, null], "600 K": [-0.18, -0.06, 0.1, 0.5], "900 K": [-0.33, -0.15, 0.07, 0.48]}, "conductivity_mass_in_electron_masses": {"300 K": [0.63, 0.64, 0.66, null], "600 K": [0.66, 0.66, 0.69, 0.89], "900 K": [0.69, 0.69, 0.71, 0.92]}, "seebeck_mass_in_electron_masses": {"300 K": [0.62, 0.62, 0.63, null], "600 K": [0.62, 0.62, 0.63, 0.65], "900 K": [0.63, 0.63, 0.64, 0.65]}, "highest_power_factor_over_relaxation_time_1e10_W_per_m_K2_s": {"300 K": 3.2, "600 K": 8.8, "900 K": 15}, "doping_at_that_power_factor_per_cm3": {"300 K": 4e+19, "600 K": 1e+20, "900 K": 2e+20}, "seebeck_coefficient_at_that_power_factor_microvolt_per_K": {"300 K": -131, "600 K": -136, "900 K": -142}, "gap_of_these_bands_eV": 7.84}, "ground_state": {"method": "r²SCAN", "program": "dft", "energy_above_hull_meV_per_atom": 0, "magnetic_order": "none"}, "notes_on_the_results": {"notes": ["The bands are r²SCAN's, corrected by a fit to HSE06's own levels at 55 k-points. Near the edges the fit misses a point that is left out of it by about 6 meV, on average.", "The bands have a gap of 7.84 eV, against a gap of 6.39 eV in r²SCAN with spin–orbit coupling.", "Within 0.3 eV of their bottom, the conduction bands have minima at Γ (one valley).", "A null Seebeck coefficient at one doping is where the Fermi level would lie over 0.5 eV beyond the gap, which wasn't calculated."], "on_the_method": {"known_error": "In our only tests with gaps over 1 eV in r²SCAN, on three oxides and TiCoSb, whose gaps reach 2.2 eV, it fell short of all 14 measured coefficients, typically by a third."}}, "run_times": {"this_property": ["r²SCAN+SOC single point with band energies, 4 runs (8 atoms, 81 k-points): from 7 s (bands at 34 k-points) to 14 s (bands at 121 k-points) on 16 vCPUs (AMD EPYC), summing to 43 s.", "r²SCAN+SOC single point with band energies (8 atoms, 81 k-points, bands at 12 k-points): 14 s on 4 vCPUs (AMD EPYC).", "Gaussian-process model of a hybrid's correction to the bands, 3 runs: 1 to 4 s each on 4 vCPUs (Intel Xeon), summing to 7 s.", "HSE06+SOC single point with band energies, 2 runs (8 atoms, 54 k-points, light settings): 59 s (bands at 19 k-points) and 64 s (bands at 24 k-points) on 16 vCPUs (AMD EPYC).", "BoltzTraP2, band interpolation and Boltzmann transport (8 atoms, 12 bands, 202 irreducible k-points): 10 s on 4 vCPUs (Intel Xeon).", "BoltzTraP2, band interpolation and search for valleys (8 atoms, 12 bands, 202 irreducible k-points): 5 s on 4 vCPUs (Intel Xeon).", "Together these used 47 vCPU-minutes."]}}